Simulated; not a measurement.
{"formula": "Ni5Pt2Cu2", "space_group": "C2/m", "property": "electric field gradients and quadrupole couplings", "method": {"name": "r²SCAN", "program": "our DFT code", "known_error": "These runs use our DFT code's usual PAW data, as the ground state did."}, "notes": ["The gradients are for atoms at rest. Vzz is the tensor's principal value of largest size. A coupling is the size of eQVzz/h, for the isotope's tabulated quadrupole moment Q (Stone, IAEA, INDC(NDS)-0833, 2021). A site's number counts its element's sites in the structure's order.", "Spin–orbit coupling is left out, which can move the gradients at and beside Pt. In our tests it moved some heavy elements' by next to nothing, and Bi's in Bi₂Se₃ by over half.", "We haven't compared a gradient at Pt with measurement, so the known error doesn't cover it.", "The gradients are those of the magnetic state, whose order, uneven filling of the orbitals or slight distortion can give a site a gradient or an asymmetry that the structure's symmetry forbids. Where it makes a site's atoms differ, the largest is given. An NQR line leaves out the hyperfine field of that order, which would split it.", "The remaining notes are on the crystal's structure and ground state.", "r²SCAN can give a metal moments that are too large, or that the real one lacks, and can choose the wrong order."], "caution": "Some of these results are doubtful; see the notes after them.", "values": {"sites": {"Ni1": {"Vzz_1e21_V_per_m2": -3.81, "asymmetry": 0.99, "isotope": "61Ni", "quadrupole_coupling_size_MHz": 14.9, "highest_NQR_line_MHz": 8.6}, "Ni2": {"Vzz_1e21_V_per_m2": 0.58, "asymmetry": 0.77, "isotope": "61Ni", "quadrupole_coupling_size_MHz": 2.26, "highest_NQR_line_MHz": 1.23}, "Ni3": {"Vzz_1e21_V_per_m2": 1.59, "asymmetry": 0.58, "isotope": "61Ni", "quadrupole_coupling_size_MHz": 6.22, "highest_NQR_line_MHz": 3.28}, "Pt": {"Vzz_1e21_V_per_m2": 6.43, "asymmetry": 0.25, "Vzz_axis": "along b"}, "Cu": {"Vzz_1e21_V_per_m2": -0.96, "asymmetry": 0.98, "isotope": "63Cu", "quadrupole_coupling_size_MHz": 5.11, "highest_NQR_line_MHz": 2.93}}}, "structure": {"cell": {"a": 10.861, "b": 3.619, "c": 5.745, "beta": 107.93}, "sites": [["Ni", "2a", 0, 0, 0], ["Ni", "4i", 0.2179, 0, 0.3177], ["Ni", "4i", 0.3354, 0, 1.0001], ["Pt", "4i", 0.1168, 0, 0.6717], ["Cu", "4i", 0.4411, 0, 0.6749]], "relaxed_in": "r²SCAN", "starting_structure": "a calculated one from the Alexandria database"}, "ground_state": {"method": "r²SCAN", "program": "our DFT code", "energy_above_hull_meV_per_atom": 55, "magnetic_order": "ferromagnetic"}, "notes_on_the_results": {"notes": ["By Löwdin's projections in our DFT code, Pt's d orbitals hold 9.10 electrons, and dxy + dx²−y² − (dxz + dyz)/2 − dz² is −0.03, with z along the axis of Vzz. These counts move charge from anions to cations, so they compare only between sites with like neighbours, and to about 0.03 electron. A positive imbalance makes Vzz more positive, but uneven p orbitals, which aren't counted, often outweigh it.", "The gradient at Pt is what is left of large parts that cancel.", "The gradient at Ni1, Ni2 and Ni3 is less sure than the known error says. In our repeats of gradients over 0.3 × 10²¹ V/m² that passed our other checks, our DFT code's and VASP's sizes differed by over a quarter at 17 of 48 sites of Ni, against 4% of the sites of most other elements.", "At Ni1, Ni2, Ni3 and Cu, a coarser mesh of k-points may change the gradient by up to a quarter, or by 0.04 × 10²¹ V/m² where it is small.", "Where the asymmetry is near 1, Vzz's sign and axis say little."]}, "run_times": {"this_property": ["Our DFT code, r²SCAN single point with electric field gradients (9 atoms, 4,200 k-points, spin-polarised): 5.6 min on 16 vCPUs (Intel Xeon).", "Our DFT code, r²SCAN single point with electric field gradients on a coarser k-mesh as a check (9 atoms, 1,760 k-points, spin-polarised): 1.9 min on 16 vCPUs (Intel Xeon).", "Our DFT code, r²SCAN single point (9 atoms, 900 k-points, spin-polarised): 2.0 min on 16 vCPUs (Intel Xeon).", "Together these used 2.5 vCPU-hours."]}}